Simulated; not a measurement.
{"defect": "interstitial Na", "place": "1.4 Å into the amorphous Al₂O₃ from interface 1, amorphous InGaZn₄O₇ under amorphous Al₂O₃", "stack": "amorphous Al₂O₃ on amorphous InGaZn₄O₇", "series": ["an interstitial at one place by the interface (at atom O255) in a stack of amorphous Al₂O₃ on amorphous InGaZn₄O₇, by its element"], "model": "The clean cell has 273 atoms and is 11.0 × 11.0 Å in the plane. It repeats 14 Å of amorphous InGaZn₄O₇ and 11 Å of amorphous Al₂O₃, with no vacuum. The periodic stack has 14 Å of amorphous InGaZn₄O₇ and 11 Å of amorphous Al₂O₃, with two abrupt interfaces and no hydrogen. Both glasses were melted and quenched together, with walls to keep their cations from mixing, on the learned potential NEP89, and then annealed on the learned potential PET-MAD, while a restraint kept the layers from polarising along the normal. This one was chosen from 10 that r²SCAN relaxed, by their energies, gaps, built-in fields and odd coordinations. r²SCAN aged it by keeping whichever of 490 local disturbances lowered it, and relaxed its atoms and its period at a fixed area. The disorder of so small a cell leaves a built-in field of about 0.6 V/nm in the amorphous Al₂O₃, in r²SCAN. It is one model of many possible local structures.", "method": "Plane-wave PAW DFT in our DFT code, with waves that fade out about a cutoff of 510 eV and end at 561, the one k-point (¼, ¼, ¼) and 0.01 eV of Gaussian smearing. The meta-GGA r²SCAN and the screened hybrid HSE06 each relaxed all the atoms, at a fixed lattice. The learned potential PET-MAD, which knows no charge, relaxed 86 starts near this site and proposed 14 forms. Rough neutral single points, and then the relaxed states' orbitals, suggested which charges could be stable with the Fermi level between about -0.2 and 4.1 eV on HSE06's scale below. No charge past ±4 was tried, nor past ±2 in a cell that differs from the clean one only by an O atom or an added H. r²SCAN relaxed the likeliest forms, and some that were built by rule, with the charge +1 or 0. In each charge that it held, it also relaxed any new form among the lowest two that another learned potential found from those forms and 32 or more distortions. That search had two rounds, whose starts and forms are counted together, repeats included. The second had more and other distortions, and handed up to twice as many forms to r²SCAN. HSE06 relaxed the lowest of them and further starts, with the charge +1 or 0. Each charge's lowest state was then solved again, in every functional, with a free spin and a search for lower electronic states. A charge counts only if it stays at the defect. Its periodic images are removed by this study's own solution of Komsa and Pasquarello's model, with a Gaussian charge and a fitted dipole between layers of calculated permittivity, lined up at the far atoms. As a check, HSE06 relaxed each state again in a cell of twice the area, without that search. A layer's band edges are calculated apart, in the same functional on a k-mesh, and lined up by the potential at its inner atoms. They are the bulk material's, and lack a thin layer's confinement, though a monolayer's are those of the lone sheet. A crystal's have r²SCAN's shift from spin–orbit coupling, which nothing else has, and a glass's lie in the tails of its bands. No energy has vibrations or temperature.", "known_errors": "Against 10 measured levels of dangling bonds at Si and SiC under SiO₂, HSE06 was 0.58 eV off on average (28% of the gap). That failed our check, as it did no better between like cases than predicting no change. On Si its +1/0 levels were on average 0.31 eV too low (28%), and its 0/−1 levels 0.13 eV too high (12%). On SiC those of a C adatom over a second-layer C, which may not be the measured centre, were 2.01 eV too high (62%). Against 46 measured levels of main-group defects in bulk crystals, placed in the middle of such stacks' channels, HSE06 gave a value for 43, and was 0.13 eV off on average (7% of the gap). That missed our marks, but beat predicting no change between like cases. Against 24 measured levels of transition metals placed likewise, HSE06 was 0.18 eV off on average (13% of the gap). That passed our check. Against 9 measured levels in insulators, which are less surely assigned, HSE06 gave a value for 7, and was 0.54 eV off on average (8% of the insulator's calculated gap), mostly too low. That missed our marks, but beat predicting no change between like cases. Against 36 measured valence offsets at insulators, HSE06 was 0.73 eV off on average (36% of their size), mostly too low. That missed our marks, but beat predicting no change between like cases. HSE06's isotropic hyperfine couplings were a median of 22% from 9 measured ones. That missed our marks, but beat predicting no change between like cases. A 4×4 k-mesh moved r²SCAN's formation energies of seven defects by up to 0.03 eV (about 1%) in a stack on Si that is 12 Å wide, and a Si vacancy's by 0.18 eV (about 5%) in one of 11 Å. The search for forms had one round unless the method says two, and it can miss a lower one, above all in a glass. After one round, a harder search put some charge over 0.1 eV lower in r²SCAN in 18 of 70 random defects, by 0.55 eV on average (19% of those formation energies) and up to 1.3. After two, a third round did so in 8 of 50 others, by 0.47 eV on average (23% of those formation energies) and up to 1.0. A state with fewer than two unpaired electrons had our DFT code's light search for lower electronic states, and its standard one lowered none of 180 such states. In 139 defects, VASP's r²SCAN levels on the same structures differed by 0.02 eV on average (0.8% of the first layer's HSE06 gap).", "notes": ["None of the other charges that were tried gave HSE06 a deep level in that range. This cell can't show a shallow level.", "The defect may have further levels in its own layer's wider gap, since a charge whose orbital lies in the bands of amorphous InGaZn₄O₇ can't be kept on it here.", "In HSE06 the valence band of amorphous Al₂O₃ reaches into the gap of amorphous InGaZn₄O₇, to 0.07 eV, so a level or a Fermi level under that lies in that band."], "conventions": "Edges, levels and orbitals count from each functional's own valence edge of amorphous InGaZn₄O₇, where that layer comes nearest to the defect. A formation energy has the Fermi level there, and exchanges atoms with bcc Na. A solid element has its r²SCAN structure, a dense k-mesh, and no spin unless it's Cr, Mn, Fe, Co or Ni. A hybrid's energy for a metal is a doubtful zero, as the program often warned there of an unstable state, and its search lowered Co and Ni by 0.1 to 0.3 eV an atom. Atoms keep their numbers in the clean stack. The near atoms' places count from the defect's centre, with z across the layers. Each is at its periodic image nearest that, so a bond may cross the cell's edge. An IAO charge is an atom's charge in our DFT code's intrinsic atomic orbitals.", "band_edges_eV": {"HSE06": {"amorphous InGaZn₄O₇": {"valence": 0.0, "conduction": 2.47}, "amorphous Al₂O₃": {"valence": 0.07, "conduction": 5.51}}, "HISS": {"amorphous InGaZn₄O₇": {"valence": 0.0, "conduction": 3.4}, "amorphous Al₂O₃": {"valence": -0.02, "conduction": 6.49}}, "TASK": {"amorphous InGaZn₄O₇": {"valence": 0.0, "conduction": 2.25}, "amorphous Al₂O₃": {"valence": -0.07, "conduction": 6.05}}, "r²SCAN": {"amorphous InGaZn₄O₇": {"valence": 0.0, "conduction": 1.32}, "amorphous Al₂O₃": {"valence": 0.02, "conduction": 4.4}}}, "lowest held charges as the Fermi level rises through the gap of amorphous InGaZn₄O₇": {"HSE06": ["+1"], "HISS": ["+1"], "TASK": ["+1"], "r²SCAN": ["+1"]}, "charge_states": [{"charge": "+1", "formation_energy_eV": {"HSE06": -3.27, "HISS": -4.08, "r²SCAN": -2.59}, "in_HSE06": {"net_spin_moment_mu_B": 0, "atoms": [{"atom": "Na274", "bonds_angstrom": {"O228": 2.047, "O257": 2.264, "O245": 2.286, "O239": 2.319, "O70": 2.331, "O211": 2.371}, "iao_charge": 0.84}, {"atom": "Ga9", "bonds_angstrom": {"O247": 1.781, "O258": 1.811, "O77": 1.852, "O237": 1.912}, "bond_angles_degrees": [97.1, 98.3, 107.6, 109.2, 120.3, 123.8], "iao_charge": 1.08, "iao_charge_in_the_clean_stack": 1.06}, {"atom": "O104", "bonds_angstrom": {"Al186": 1.721, "Zn38": 1.851, "Zn24": 2.112}, "bond_angles_degrees": [94.1, 114.9, 149.1], "iao_charge": -1.12, "iao_charge_in_the_clean_stack": -1.06}, {"atom": "O101", "bonds_angstrom": {"Al192": 1.745, "Al144": 1.896, "Al146": 1.97}, "bond_angles_degrees": [94.7, 96.8, 151.5], "iao_charge": -0.91, "iao_charge_in_the_clean_stack": -0.89}, {"atom": "Al149", "bonds_angstrom": {"O262": 1.731, "O216": 1.732, "O232": 1.745, "O228": 1.785}, "bond_angles_degrees": [88.4, 95.2, 104.3, 109.3, 115.6, 143.8], "iao_charge": 1.33, "iao_charge_in_the_clean_stack": 1.3}, {"atom": "O257", "bonds_angstrom": {"Al163": 1.716, "Al161": 1.723, "Na274": 2.264}, "bond_angles_degrees": [84.1, 127.1, 134.2], "iao_charge": -0.98, "iao_charge_in_the_clean_stack": -0.91}], "new_bonds_angstrom": {"O70–Na274": 2.33, "Al176–O236": 2.26, "O211–Na274": 2.37, "O228–Na274": 2.05, "O239–Na274": 2.32, "O245–Na274": 2.29, "O257–Na274": 2.26}, "broken_bonds_angstrom": {"Ga9–O104": 2.67, "O101–Al149": 2.58, "Al149–O257": 3.12}, "largest_move_of_a_host_atom_angstrom": {"within 5 Å": 0.6, "beyond": 0.4}, "included_correction_for_periodic_images_eV": 0.07, "near_atoms_angstrom": {"Na274": [0.0, 0.0, 0.0], "O228": [-0.32, -1.86, 0.8], "O257": [-1.55, 1.39, 0.9], "O245": [-1.63, 0.18, -1.6], "O239": [1.6, 0.92, -1.4], "O70": [1.99, -1.01, 0.67], "O211": [1.48, 1.43, 1.18], "Al163": [-1.92, 1.74, -0.74], "Al180": [1.09, 2.45, -0.27], "Zn61": [0.04, 0.54, -2.68], "Al149": [-1.04, -1.32, 2.34], "Al166": [2.88, -0.08, -0.53], "Al194": [1.81, -0.01, 2.32], "O116": [-0.43, 2.67, -1.29], "Al168": [1.28, -2.71, 0.59], "O101": [-2.82, -1.49, 0.48], "O232": [0.49, -0.96, 3.11], "Al146": [-2.66, -1.32, -1.48], "Al144": [-1.72, -3.03, 0.67], "Al161": [-2.65, 1.27, 2.21], "O262": [-2.15, -0.21, 3.06], "O216": [-1.63, -2.94, 2.57], "Al192": [-4.37, -0.7, 0.56], "Zn38": [5.02, -2.06, -1.71], "Zn24": [-3.15, -4.6, -1.42], "O104": [-4.84, -3.38, -1.1], "Al186": [-4.8, -3.56, 0.62], "O77": [3.87, -4.75, -2.58], "O247": [-4.64, 5.05, -0.97], "O237": [-3.97, -4.8, -3.4], "O258": [5.1, 3.9, -3.35], "Ga9": [-5.47, 5.44, -2.5]}}, "change of HSE06's formation energy in a cell of twice the area, eV": -0.01, "higher_forms_without_the_electronic_search": {"r²SCAN": [{"eV_higher": 0.35, "net_spin_moment_mu_B": 0, "new_bonds_angstrom": {"Zn52–Na274": 2.7, "Zn61–Na274": 2.48, "O70–Na274": 2.66, "O123–Na274": 2.4, "O215–Na274": 2.58, "O228–Na274": 2.06, "O239–Na274": 2.33, "O245–Na274": 2.23, "O255–Na274": 2.69}, "broken_bonds_angstrom": {"Zn62–O239": 2.7, "O101–Al149": 2.77, "Al144–O222": 2.6, "Al149–O257": 2.9}}]}}], "charges_tried_and_not_held": {"HSE06": {"0": "an electron lay in the stack's own empty states, wholly or in part"}, "r²SCAN": {"0": "an electron lay in the stack's own empty states, wholly or in part"}}, "agreement_of_the_functionals": {"formation_energies_of_one_sign": "1 of 1"}, "run_times": ["r²SCAN relaxation in our DFT code, 9 runs (273 to 274 atoms): 41 to 666 s each on 16 vCPUs (AMD EPYC, AMD EPYC 9755, Intel Xeon).", "search of the defect's forms with the learned potential PET-MAD, 2 runs (274 atoms): 364 to 545 s each on 16 vCPUs (AMD EPYC).", "r²SCAN single point with a search for lower states in our DFT code, 2 runs (273 to 274 atoms): 156 to 358 s each on 16 vCPUs (AMD EPYC, Intel Xeon).", "r²SCAN rough single points on the proposed forms in our DFT code, 3 runs (274 atoms): 93 to 224 s each on 16 vCPUs (AMD EPYC, AMD EPYC 9755, Intel Xeon).", "relaxations with a learned potential, and not DFT, 2 runs (274 atoms): 9 to 14 s each on one shared H100.", "HSE06 relaxation in our DFT code, 2 runs (273 to 274 atoms): 400 to 1,510 s each on 16 vCPUs (AMD EPYC, Intel Xeon).", "HSE06 single point with a search for lower states in our DFT code, 2 runs (273 to 274 atoms): 607 to 1,624 s each on 32 vCPUs (AMD EPYC, Intel Xeon).", "HSE06 relaxation in our DFT code (274 atoms): 447 s on 32 vCPUs (AMD EPYC).", "HISS single point with a search for lower states in our DFT code (274 atoms): 56 s on one H100.", "HISS single point with a search for lower states in our DFT code (273 atoms): 625 s on 32 vCPUs (AMD EPYC).", "TASK single point with a search for lower states in our DFT code (274 atoms): 14 s on one H100.", "TASK single point with a search for lower states in our DFT code (273 atoms): 135 s on 16 vCPUs (AMD EPYC).", "r²SCAN relaxation in our DFT code (273 atoms): 14 s on one H100.", "HSE06 relaxation in our DFT code (546 atoms): 30 s on one H200.", "HSE06 relaxation in our DFT code (547 atoms): 51 s on one H100."]}